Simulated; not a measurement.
{"formula": "Ba3P2O", "space_group": "Pbam", "property": "relaxed structure and formation energy", "method": {"name": "r²SCAN+rVV10", "program": "dft", "known_error": "On compounds with a large volume per atom in our tests, it missed measured formation enthalpies by 0.06 eV per atom and volumes by 1.7% on average. Its competing phases and elements may have used any of our builds. Put on one zero, their energies agreed within 0.13 meV per atom in nine of ten, but about one magnetic run in fifty ended in another state."}, "notes": ["A learned potential took the relaxation's first steps, and DFT finished it. No distortion of lower symmetry was looked for, except any that an order of spins or orbitals brings, so the crystal may be unstable against one.", "The hull is built from a list of measured and predicted phases of these elements, in the same method. Most of those were relaxed by a learned potential and then loosely by DFT, which in a few left the potential's cell as it was.", "A label such as Ba1 counts that element's sites, in the structure's order.", "The formation energy is relative to bcc Ba, black P (measured enthalpies usually start from red P or else from white P, which lies higher) and O₂ molecules.", "Our list of phases has no other structure of this formula, so none was compared."], "caution": "Some of these results are doubtful; see the notes after them.", "structure": {"cell": {"a": 11.266, "b": 11.322, "c": 5}, "sites": [["Ba", "4g", 0.016, 0.1792, 0], ["Ba", "4g", 0.179, 0.505, 0], ["Ba", "4h", 0.2308, 0.756, 0.5], ["P", "4h", 0.0157, 0.4023, 0.5], ["P", "4h", 0.0985, 1.0133, 0.5], ["O", "4g", 0.2461, 0.2287, 0]], "relaxed_in": "r²SCAN+rVV10", "before_relaxation": {"source": "a guess, made by putting other elements into another crystal's structure, and relaxing or resizing it with learned potentials", "space_group": "Pbam", "cell": {"a": 11.448, "b": 11.588, "c": 4.963}, "sites": [["Ba", "4g", 0.0154, 0.1758, 0], ["Ba", "4g", 0.1779, 0.5098, 0], ["Ba", "4h", 0.2438, 0.755, 0.5], ["P", "4h", 0.0038, 0.4026, 0.5], ["P", "4h", 0.0979, 0.993, 0.5], ["O", "4g", 0.2371, 0.2161, 0]]}}, "values": {"formation_energy_eV_per_atom": -1.811, "energy_above_hull_meV_per_atom": 0, "cohesive_energy_eV_per_atom": 4.58, "band_gap_eV": 0.72, "gap_is_direct": true, "least_direct_gap_eV": 0.72, "density_g_per_cm3": 5.1, "volume_Å3_per_atom": 26.57, "magnetic_order": "none", "dimensions_of_bonding": 3, "is_polar": false, "nearest_neighbours_Å": {"P–P": 2.24, "Ba–O": 2.53}, "neighbours": {"Ba1": "2 O at 2.65 and 3.21 Å and 6 P (2 at 3.26, 2 at 3.55 and 2 at 3.56 Å)", "Ba2": "2 O at 2.67 and 3.22 Å and 6 P (2 at 3.31, 2 at 3.49 and 2 at 3.54 Å)", "Ba3": "2 O at 2.53 Å (162° apart) and 4 P (1 at 3.27, 2 at 3.30 and 1 at 3.35 Å) [BaO₂P₄ octahedron, angles 81 to 99°]", "P1": "1 P at 2.24 Å and 8 Ba at 3.30 to 3.55 Å", "P2": "1 P at 2.24 Å and 8 Ba at 3.26 to 3.56 Å", "O": "6 Ba (4 at 2.53 to 2.67 and 2 at 3.21 to 3.22 Å)"}, "shortest_distances_of_other_pairs_Å": {"Ba–Ba": 3.81}, "lowest_mixture_of_other_formulas": [{"formula": "Ba5P4", "space_group": "Cmce", "share_of_atoms": 0.7, "formation_energy_eV_per_atom": -1.291, "structure_is_from": "the Materials Project"}, {"formula": "BaO", "space_group": "Fm-3m", "share_of_atoms": 0.156, "formation_energy_eV_per_atom": -2.831, "structure_is_from": "the Materials Project"}, {"formula": "Ba3(PO4)2", "space_group": "R-3m", "share_of_atoms": 0.144, "formation_energy_eV_per_atom": -3.218, "structure_is_from": "the Materials Project"}], "energy_above_that_mixture_meV_per_atom": -2}, "notes_on_the_results": {"notes": ["Through their 6 P and 2 O, Ba1 and Ba2 each share faces with 11 Ba, edges with 2 Ba, and corners with 14 Ba. Through its 4 P and 2 O, Ba3 shares faces with 8 Ba, and corners with 14 Ba (Ba–O/P–Ba 117 to 162°).", "No moments survive from a start with parallel spins.", "The band gap is direct, at Γ.", "At its size, the gap in r²SCAN+rVV10 is typically 20 to 40% too narrow, by our tests, and can be under half the real one."]}, "run_times": {"relaxation_and_ground_state": ["The learned potential PET-MAD, first guess at the structure, which DFT may not use (24 atoms): 10 s on 4 vCPUs (Intel Xeon).", "r²SCAN+rVV10 single point (24 atoms, 12 k-points, spin-polarised): 33 s on 4 vCPUs (AMD EPYC).", "r²SCAN+rVV10 single point (24 atoms, 72 k-points): 13 s on 16 vCPUs (AMD EPYC).", "r²SCAN+rVV10 relaxation (24 atoms, 32 k-points, 9 steps): 28 s on 16 vCPUs (AMD EPYC).", "r²SCAN+rVV10 single point with band energies, 2 runs (24 atoms, 32 k-points): 10 s (bands at 4 k-points) and 31 s (bands at 64 k-points) on 16 vCPUs (AMD EPYC).", "Together these used 25 vCPU-minutes."]}}